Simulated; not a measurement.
{"formula": "Zn4Se3S", "space_group": "P-43m", "property": "surface energy and band edges", "of": {"face": "(3 3 1)", "terminations": ["half a plane of Zn, with SeS (out of Se3S) at 0.31 Å and 4 Zn at 1.28 Å beneath it as cut", "2 Se (out of Se3S), with half a plane of Zn at 0.33 Å and Se3S at 1.28 Å beneath it as cut"]}, "method": {"name": "r²SCAN on a slab", "program": "dft"}, "notes": ["The cut isn't flat, but goes round some atoms.", "The cut breaks 6.6 Zn–Se (2.45 Å) and 2.2 Zn–S (2.36 Å) bonds per nm², for the two new faces together.", "The slab's two sides differ, so its energy and stress are their means, and any pair of numbers is in the order of the terminations.", "The slab is bare and stoichiometric. A learned potential (PET-OMat) chose its cut.", "The remaining notes are on the crystal's structure and ground state.", "The gap in r²SCAN is typically 20 to 30% too narrow, by our tests."], "caution": "Some of these results are doubtful; see the notes after them.", "structure": {"cell": {"a": 5.597}, "sites": [["Zn", "4e", 0.2436, 0.2436, 0.2436], ["Se", "3c", 0, 0.5, 0.5], ["S", "1a", 0, 0, 0]], "relaxed_in": "r²SCAN", "starting_structure": "an ordered model of a disordered alloy, made by putting other elements into a structure from the Materials Project or the Crystallography Open Database and relaxing it with the learned potential PET-OMat", "slab": {"atoms": 96, "thickness_A": 15.4, "surface_cell": {"a": 7.92, "b": 17.7, "gamma": 77.1}}}, "values": {"mean_surface_energy_J_per_m2": null, "ionisation_energy_eV": null, "electron_affinity_eV": null}, "ground_state": {"method": "r²SCAN", "program": "dft", "energy_above_hull_meV_per_atom": 7, "magnetic_order": "none"}, "notes_on_the_results": {"notes": ["As cut, the slab seems to have an electric field inside, from a polar cut or from charge that passes between its sides, and it wasn't relaxed. Another termination of this face needn't have one. Such a field tilts a slab's levels, and makes its energy depend on its thickness. So its figures are unreliable, and none is given as a value."], "on_the_method": {"known_error": "None applies, since it gives no value."}}, "run_times": {"this_property": ["The learned potential PET-OMat, first guess at the structure, which DFT may not use (8 atoms): 8 s on 4 vCPUs (Intel Xeon).", "The learned potential PET-OMat, screening and relaxations of candidate slabs, 4 runs (at most 128 atoms): from 48 s (1 face) to 3.2 min (9 faces) on 16 vCPUs (AMD EPYC), summing to 6.8 min.", "r²SCAN single point, 11 runs: from 19 s (32 atoms, 16 k-points, cell with vacuum) to 7.8 min (96 atoms, 28 k-points, cell with vacuum) on 16 vCPUs (AMD EPYC), summing to 27 min.", "r²SCAN single point, 9 runs: from 6 s (8 atoms, 80 k-points) to 2.8 min (8 atoms, 1,218 k-points) on 4 vCPUs (AMD EPYC), summing to 5.4 min.", "r²SCAN relaxation in a fixed cell, 4 runs (9 k-points, cell with vacuum): from 16 s (24 atoms, 3 steps) to 24 s (40 atoms, 4 steps) on 16 vCPUs (AMD EPYC), summing to 75 s.", "r²SCAN single point with band energies, 2 runs (cell with vacuum): 43 s (32 atoms, 16 k-points, bands at 24 k-points) and 54 s (40 atoms, 12 k-points, bands at 22 k-points) on 16 vCPUs (AMD EPYC).", "r²SCAN single point with band energies (8 atoms, 54 k-points, bands at 1 k-point): 7 s on 4 vCPUs (AMD EPYC).", "HSE06 single point (8 atoms, 54 k-points): 11 s on 16 vCPUs (AMD EPYC).", "HSE06 single point, 2 runs (24 atoms, cell with vacuum): 4.4 min (9 k-points) and 4.6 min (6 k-points) on 16 vCPUs (AMD EPYC).", "Together these used 13 vCPU-hours.", "These runs were for 5 cuts of its faces together."]}}